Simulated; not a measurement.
{"formula": "MgGa2S4", "space_group": "R-3m", "property": "band gap", "method": {"name": "HSE06, without phonons or spin–orbit coupling, but for the values that name the coupling", "program": "dft", "known_error": "In our tests on 150 semiconductors to which it gave 1 to 4 eV, HSE06 missed the measured gap by 0.3 eV on average, and was up to about 1 eV too narrow in ionic ones."}, "structure": {"cell": {"a": 3.695, "c": 36.666}, "sites": [["Mg", "3a", 0, 0, 0], ["Ga", "6c", 0, 0, 0.2369], ["S", "6c", 0, 0, 0.1234], ["S", "6c", 0, 0, 0.2963]], "relaxed_in": "r²SCAN+rVV10", "starting_structure": "a calculated one from the Alexandria database"}, "values": {"band_gap_eV": 2.29, "gap_type": "direct", "valence_top_at": "Γ", "conduction_bottom_at": "Γ", "least_direct_gap_eV": 2.29, "band_gap_with_spin_orbit_eV": 2.26}, "ground_state": {"method": "r²SCAN+rVV10", "program": "dft", "energy_above_hull_meV_per_atom": 10, "band_gap_eV": 1.69, "magnetic_order": "none"}, "notes_on_the_results": {"notes": ["The gap with spin–orbit coupling is HSE06's, less the 0.03 eV that the coupling takes from the gap in r²SCAN on this structure.", "The remaining notes are on the crystal's structure and ground state.", "The crystal lies 10 meV per atom above another structure of this formula, one from the Materials Project in space group C2/c."]}, "run_times": {"this_property": ["HSE06 single point with band energies (7 atoms, 100 k-points, bands at 3 k-points): 19 s on 16 vCPUs (AMD EPYC).", "r²SCAN single point, 2 runs (7 atoms): 6 s (100 k-points) and 8 s (256 k-points) on 4 vCPUs (AMD EPYC).", "r²SCAN single point with band energies, 2 runs (7 atoms, 100 k-points): 6 s (bands at 3 k-points) and 9 s (bands at 59 k-points) on 4 vCPUs (AMD EPYC).", "r²SCAN+SOC single point with band energies (7 atoms, 100 k-points, with a search for the band edges over many further k-points): 8 s on 16 vCPUs (AMD EPYC).", "Together these used 9.1 vCPU-minutes.", "Of these, the runs added for a study of the band edges with spin–orbit coupling (methods run: r²SCAN, r²SCAN+SOC) used 4.1 vCPU-minutes.", "A calculation may also rest on runs that weren't added for it."]}}